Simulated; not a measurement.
{"formula": "LaAsO3", "space_group": "P2_1/m", "property": "lattice thermal conductivity", "of": {"temperature_K": 600}, "method": {"name": "the phonons' Boltzmann equation with three-phonon, four-phonon and isotope scattering, and wave-like tunnelling between branches, on forces from r²SCAN", "program": "The DFT code, phono3py 4.13 and FourPhonon 1.3, with our own scripts for the force constants", "known_error": "In our tests near 300 K, some in PBEsol, crystals that were too anharmonic for this method or had imaginary modes came out at 0.3 to 4 times the measured value."}, "notes": ["The crystal is taken as perfectly ordered, and any mixing of its elements on one kind of site, as in a solid solution, would usually lower the conductivity, and greatly if their masses differ widely.", "An element's sites are numbered in the order in which the structure lists them.", "Wavevectors q are in the reciprocal axes of the conventional cell.", "The remaining notes are on the crystal's structure and ground state.", "The gap in r²SCAN is typically 20 to 30% too narrow, by our tests."], "caution": "Some of these results are doubtful; see the notes after them.", "values": {"conductivity_W_per_m_K": null}, "structure": {"cell": {"a": 4.444, "b": 5.321, "c": 6.231, "beta": 105.59}, "sites": [["La", "2e", 0.1629, 0.25, 0.2966], ["As", "2e", 0.4223, 0.25, 0.8532], ["O", "2e", 0.8272, 0.25, 0.8797], ["O", "4f", 0.3071, 0.0031, 0.6581]], "relaxed_in": "r²SCAN", "starting_structure": "a calculated one from the Materials Project"}, "ground_state": {"method": "r²SCAN", "program": "dft", "energy_above_hull_meV_per_atom": 0, "magnetic_order": "none"}, "notes_on_the_results": {"notes": ["The conductivity isn't settled, since at 600 K the calculated widths of its phonons are on average 11.2% of their frequencies, and we trust this perturbation theory only up to 8%. Without four-phonon scattering, whose calculated rates are unsure once they are so high, the mean width would be 6.3%. The fitted force constants give no imaginary phonon.", "The solution itself came to 1.35 W/(m K), as a mean over directions. That and the figures below may be far off, and count as no values. In our tests, crystals that were too anharmonic mostly came out at 0.4 to 0.9 times their measured conductivities, but CuI at 4 times. The force constants were fitted to the forces in 142 randomly displaced supercells, with Born charges found by perturbation theory with r²SCAN.", "By direction, the solution came to 1.50 W/(m K) along a, 1.34 along b and 1.10 along c, and its principal values are 1.06, 1.34 and 1.65. The lowest lies 14° from c.", "The heat capacity is 2.73 MJ/(m³ K). In displacements as large as classical thermal motion's, the cubic forces are 22% of the harmonic ones. The strongest bonds set that figure, which says little of a loosely held atom. Over all the modes, most of which carry little heat, the phonons' widths are on average 11.2% of their frequencies, and would be 6.3% without four-phonon scattering. Four-phonon collisions make 25% of the scattering of those that carry the heat.", "Half of the heat is carried by phonons below 84 cm⁻¹, and nine tenths below 494, in a spectrum that reaches 759 and whose widest gap runs from 530 to 591. Half is carried by free paths of over 1.5 nm, in modes that hold 2.1% of the heat capacity. Half is carried by phonons that are faster than 2.6 km/s, and half by those that live longer than 0.61 ps. These medians follow whichever modes still carry the heat, so more scattering can raise them.", "By frequency, in steps of 100 cm⁻¹ from zero, the shares of the heat are 54, 16, 9, 3, 7, 1 and 7%, with 2% above 700. By branch, counted from the lowest at each wavevector, the first 6 carry 9, 23, 19, 3, 2 and 2%, and the other 24 together 41%.", "These are the 8 modes with the largest shares of the heat on this mesh of 891 wavevectors, each with its number of equivalent wavevectors, its frequency, speed and lifetime, and their joint share: branch 3 at q = (1/11, 0, 0), ×2, 42 cm⁻¹, 5.8 km/s, 9.0 ps, 4.3%; branch 3 at q = (0, 0, 1/9), ×2, 35 cm⁻¹, 5.5 km/s, 7.7 ps, 2.9%; branch 2 at q = (0, 0, 1/9), ×2, 19 cm⁻¹, 3.0 km/s, 22 ps, 2.4%; branch 3 at q = (1/11, 0, −1/9), ×2, 42 cm⁻¹, 5.1 km/s, 6.5 ps, 2.3%; branch 2 at q = (0, 1/9, 0), ×2, 22 cm⁻¹, 3.2 km/s, 11 ps, 1.6%; branch 1 at q = (1/11, 0, 0), ×2, 22 cm⁻¹, 3.0 km/s, 12 ps, 1.6%; branch 3 at q = (1/11, 1/9, 0), ×4, 55 cm⁻¹, 5.3 km/s, 2.2 ps, 1.5%; branch 2 at q = (1/11, 0, −1/9), ×2, 23 cm⁻¹, 2.9 km/s, 12 ps, 1.4%. The modes nearest Γ also stand for the longer waves that the mesh misses, so their shares, and those of the lowest frequencies, depend on the mesh. The four-phonon rates are sampled at random, so the lifetime and share of a mode that is scattered mostly that way can be far off.", "It would be 31% higher without four-phonon scattering, the same with one isotope of each element, and the same by relaxation times, which treat every collision as resisting the flow. Tunnelling between modes gives 35% of it, or 0.48 W/(m K), which is left out of the shares of the heat above. Our own correction for the longest sound waves, which phono3py's mesh samples poorly, gives 7% of the conductivity. In grains of 100 nm, whose walls scatter every phonon, it is 1.27 W/(m K), or 94% as much. Of the heat in those grains, tunnelling aside, half is carried below 101 cm⁻¹ and nine tenths below 606, and the lowest three branches carry 47%. With the bulk crystal's tunnelling, the conductivity within such a grain is 1.38 W/(m K) along a, 1.30 along b and 1.01 along c. Tunnelling isn't calculated again for the mean values without four-phonon scattering, with one isotope of each element and in grains, but is held at 0.48 W/(m K).", "By the fitted force constants, the lowest optical mode at Γ is 79 cm⁻¹, moving the atoms mostly along b, with 58% of its kinetic energy on O (49% on O1), 29% on La and 13% on As; and the lowest mode of the waves that double the cell, at q = (1/2, 0, 0), is 40 cm⁻¹, moving the atoms mostly along b, with 68% of its kinetic energy on O (51% on O1 and 17% on O2), 19% on As and 13% on La.", "At 600 K its phonons are strongly damped. Heat then also shifts their frequencies, which is left out, and can change the value by a third or more.", "A separate calculation of its harmonic spectrum, by frozen waves, found no imaginary mode at its own wavevectors."]}, "run_times": {"this_property": ["Drawing of randomly displaced supercells: 2 s on 4 vCPUs (Intel Xeon).", "r²SCAN single point, 26 runs (50 atoms): from 9 s to 16 s (both of those: 2×2×2 k-mesh) on 16 vCPUs (AMD EPYC), summing to 5.2 min.", "r²SCAN single point, 120 runs: from 10 s (30 atoms, 2×2×2 k-mesh) to 27 s (50 atoms, 6 k-points) on 4 vCPUs (AMD EPYC), summing to 35 min.", "r²SCAN DFPT permittivity and Born charges with their ground state (10 atoms, 60 k-points, further k-points of its own for the field's response): 15 s on 16 vCPUs (AMD EPYC).", "phono3py and FourPhonon, phonon Boltzmann transport with three-phonon scattering and randomly sampled four-phonon processes, after a fit of force constants to given forces (10 atoms, 891 three-phonon q-points): 5.0 min on 16 vCPUs (Intel Xeon).", "Together these used 5.1 vCPU-hours."]}}